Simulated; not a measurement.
{"material": "amorphous SiO₂/largely crystalline HfO₂ with an oxide layer of 50% Dy and 50% Sr", "family": "dipole layers between amorphous silica and largely crystalline hafnia", "design": {"dopant": "Dy", "codopant": "Sr", "share": 50}, "added_cations_1e14_per_cm2": {"Dy": 3.63, "Sr": 3.63}, "method": "Learned potentials made this structure. NEP89 quenched the two films, and PET-MAD relaxed them, and then, with every mass set to 25 u, melted the middle of the stack at 5000 K, held it at 3200 K for 4.5 ps, cooled it to 1400 K in 9 ps and then to 100 K, and relaxed it. r²SCAN in our DFT code at 500 eV (PAW, Γ point, dipole correction) then relaxed it for up to 12 steps, towards 0.12 eV/Å. Atoms tagged 0 stayed where the potentials put them, and those tagged 2 moved as one body. The undoped stacks' and crystalline oxides' values were calculated beforehand in our DFT code, with the same PAW files. A threshold shift is the vacuum step of a blank, which is the same stack with a layer of HfO₂, less this stack's. The learned potential is poor for open 4f shells, so it melted Y in place of Dy, and only the DFT relaxation tells the two apart. There Dy is trivalent, with its 4f electrons held in the core, so their levels are left out of the gap.", "check_against_measurements": "This method missed its check: for six elements, differences between mean shifts were 0.32 V off, where 0.25 was allowed and predicting no change gives 0.44. That supports a large change's direction, and not its size. The other quantities are unchecked. Measured with Dy alone, in other stacks: about −0.25 V from a 1 nm cap, of which an unknown share reached the interface (Van Elshocht et al., Journal of Vacuum Science and Technology B 27, 209, 2009). Measured with Sr alone, in other stacks: the most negative of five caps of unknown dose (Kirsch et al., Applied Physics Letters, 2008), whose shifts were 0.25 to 0.6 V in size (Sivasubramani et al., VLSI Symposium 2007).", "limits": "There is no silicon channel, gate metal or fixed charge, and the layer was put at the interface by hand. The potentials have no explicit long-range electrostatics. PET-MAD's energies favour large dipoles more than r²SCAN's do, so it probably exaggerates differences between layers. The slab's free faces can set its gap. The melt's height is fixed by an assumed volume for each oxide, which the added thickness mostly repeats.", "note": "This is one small glass. Its step scatters from glass to glass by 0.6 to 1.2 V, depending on the layer, so only the mean of many is a prediction. A state's shares are as our DFT code divides it among the atoms, and another division would give other shares.", "caution": "Some of these results are doubtful; see the notes after them.", "zero_of_the_shifts": "The blank only adds HfO₂ to HfO₂, which should shift nothing, yet its vacuum step lies 0.26 ± 0.05 V from that of the stack with no layer, for an unknown cause. So the zero of these shifts is unsure by about that much, and those from the blank were mostly more negative than the measured ones.", "threshold_shift_of_all_cells_V": {"mean": -0.905, "standard_error": 0.085, "cells": 127, "mean_from_the_stack_with_no_layer": -0.65}, "r2SCAN": {"vacuum_step_hafnia_less_silica_eV": -0.14, "slab_gap_eV": 3.678, "highest_filled_state_shares": {"O": 0.95, "Si": 0.0, "Hf": 0.04, "Sr": 0.0, "Dy": 0.0}, "lowest_empty_state_shares": {"O": 0.62, "Si": 0.22, "Hf": 0.01, "Sr": 0.11, "Dy": 0.03}, "threshold_shift_V": -0.628, "largest_force_left_eV_per_angstrom": 0.148, "dopants": {"Dy": {"effective_coordination_number": 4.52, "oxygen_bond_angstrom": 2.205, "share_of_its_oxygens_on_Si": 0.31, "share_of_its_oxygens_on_Hf": 0.56}, "Sr": {"effective_coordination_number": 4.42, "oxygen_bond_angstrom": 2.466, "share_of_its_oxygens_on_Si": 0.31, "share_of_its_oxygens_on_Hf": 0.56}}, "Si_O_Si_bridges": 46, "oxygens_on_one_Si": 5, "O_O_bonds": 0}, "structure_from_the_learned_potentials": {"cell_angstrom": [10.5, 10.5, 29.0], "elements": "O Si Si O O Si Si O O Si O O O O O O Si Si O O O O O Si O O O O O Si O O Si Si Si O O O O O Si O Si O O Si O Si O O O O O O Si Si Si O Si O Si O O O O O Si Si Si O O O O O Hf O O O O O Hf O Hf O Hf O O O O Hf O O O O O Hf O Hf Hf O Hf O O Hf Hf O O O O Hf O O Hf O O Hf Hf O Hf Hf O Hf Hf O O O Hf O O O O Hf O Hf O O Hf Hf O O O O O O O Sr O Dy O Dy O Sr Sr O Sr O Dy O Dy O O O", "tags": "100010010110110111110011000011111010011100101100100110011100101100100111222212212121221211222221122221211212112212211212111111212112211222111111111111111111111111", "positions_angstrom": [[0.824, 3.838, 10.341], [0.858, 0.258, 6.495], [0.683, 7.931, 6.147], [0.767, 7.976, 7.777], [8.987, 7.974, 11.276], [5.648, 7.048, 6.402], [1.409, 3.101, 6.56], [4.34, 6.02, 12.517], [6.904, 7.275, 5.349], [3.45, 1.06, 11.893], [9.843, 0.267, 11.828], [8.52, 2.298, 8.022], [3.527, 1.664, 13.369], [6.516, 10.306, 14.518], [2.857, 6.079, 7.867], [2.619, 10.143, 12.07], [2.55, 6.147, 12.661], [7.68, 0.956, 14.523], [9.945, 9.554, 9.538], [1.994, 8.777, 9.984], [10.346, 3.455, 6.302], [1.143, 9.414, 5.613], [1.18, 5.101, 12.687], [9.078, 9.586, 10.9], [4.306, 6.373, 5.746], [8.108, 4.556, 6.801], [7.948, 8.412, 7.434], [8.141, 2.042, 5.549], [7.903, 1.6, 13.004], [7.589, 2.55, 9.313], [7.268, 2.26, 15.36], [2.478, 6.145, 10.756], [5.115, 6.784, 11.25], [8.178, 8.204, 5.813], [6.165, 0.18, 10.393], [1.36, 10.481, 8.018], [1.685, 6.778, 5.619], [2.643, 1.891, 10.682], [6.009, 9.459, 9.331], [4.378, 8.266, 11.327], [8.206, 0.493, 6.103], [6.148, 6.028, 7.55], [9.099, 1.799, 11.991], [6.993, 0.261, 7.198], [2.052, 7.744, 12.555], [2.778, 8.664, 11.405], [1.627, 2.932, 8.147], [8.802, 3.104, 6.626], [7.579, 10.181, 11.035], [5.395, 8.51, 7.131], [6.852, 3.969, 9.052], [8.588, 2.415, 10.581], [4.821, 6.216, 9.772], [9.749, 0.4, 6.617], [2.838, 5.842, 6.273], [2.133, 3.092, 9.685], [8.294, 6.52, 10.818], [6.756, 6.662, 11.448], [6.639, 9.308, 7.866], [1.596, 1.596, 5.927], [0.124, 4.348, 11.689], [2.412, 4.269, 5.987], [4.921, 0.519, 11.343], [6.392, 1.523, 9.543], [9.667, 7.594, 5.624], [8.064, 9.692, 5.108], [3.314, 5.681, 9.428], [0.899, 9.18, 8.868], [7.376, 5.182, 8.118], [8.222, 6.124, 9.231], [9.299, 5.387, 11.548], [3.404, 4.066, 9.526], [4.613, 6.55, 22.081], [4.283, 8.299, 23.891], [3.135, 10.05, 23.466], [7.092, 4.8, 23.845], [8.491, 4.799, 19.801], [9.536, 8.303, 23.889], [7.135, 10.053, 21.886], [0.72, 1.32, 20.223], [0.471, 1.3, 22.359], [3.581, 9.993, 18.168], [5.728, 4.799, 22.367], [8.761, 6.756, 18.187], [3.138, 3.049, 23.463], [1.84, 4.805, 23.842], [3.476, 3.134, 18.13], [7.141, 6.544, 21.884], [7.196, 5.936, 15.004], [7.338, 10.05, 19.754], [4.611, 3.05, 22.072], [4.609, 10.052, 22.081], [9.862, 6.553, 22.076], [1.838, 1.3, 23.832], [9.535, 4.805, 23.892], [2.208, 10.032, 19.727], [3.447, 6.585, 17.95], [8.391, 6.55, 23.469], [5.726, 1.302, 22.37], [9.533, 1.296, 23.887], [8.389, 3.051, 23.474], [8.79, 9.988, 18.165], [1.885, 3.054, 21.879], [2.109, 3.094, 19.71], [4.716, 4.83, 18.459], [7.141, 3.05, 21.887], [0.719, 2.998, 18.217], [9.861, 3.054, 22.083], [3.228, 1.322, 19.872], [9.964, 1.276, 18.634], [9.855, 10.05, 22.071], [7.094, 8.3, 23.837], [9.947, 4.787, 18.332], [1.885, 10.047, 21.878], [1.89, 6.549, 21.879], [7.362, 3.024, 19.776], [7.388, 6.565, 19.761], [4.28, 1.304, 23.891], [4.775, 8.293, 18.385], [3.137, 6.549, 23.467], [3.274, 4.857, 19.935], [4.674, 1.305, 18.368], [2.143, 6.542, 19.716], [6.034, 6.513, 18.261], [0.747, 4.834, 20.135], [8.526, 8.342, 20.132], [0.476, 4.804, 22.364], [0.764, 8.264, 20.251], [1.842, 8.302, 23.836], [8.696, 2.911, 18.157], [3.286, 8.243, 19.906], [8.389, 10.049, 23.468], [7.092, 1.304, 23.846], [9.97, 8.326, 18.712], [5.983, 8.317, 20.157], [4.282, 4.796, 23.886], [0.475, 8.304, 22.361], [5.724, 8.301, 22.367], [5.058, 8.219, 16.191], [5.989, 1.294, 20.148], [5.982, 4.787, 20.214], [0.767, 10.037, 18.3], [0.812, 6.671, 18.131], [6.102, 10.006, 18.142], [8.535, 1.256, 20.049], [0.535, 9.794, 14.08], [9.018, 0.192, 15.019], [5.138, 6.348, 15.017], [9.502, 4.703, 16.418], [7.314, 4.002, 16.403], [6.064, 3.14, 18.219], [3.256, 3.157, 15.511], [9.508, 5.878, 14.413], [4.972, 4.684, 16.322], [7.726, 8.814, 16.135], [4.436, 1.367, 16.388], [1.91, 7.413, 16.092], [10.419, 7.807, 15.393], [4.4, 10.194, 15.161], [2.756, 6.036, 14.383], [10.128, 2.99, 12.497], [2.464, 9.266, 15.29]]}, "structure_after_r2SCAN": {"cell_angstrom": [10.5, 10.5, 29.0], "elements": "O Si Si O O Si Si O O Si O O O O O O Si Si O O O O O Si O O O O O Si O O Si Si Si O O O O O Si O Si O O Si O Si O O O O O O Si Si Si O Si O Si O O O O O Si Si Si O O O O O Hf O O O O O Hf O Hf O Hf O O O O Hf O O O O O Hf O Hf Hf O Hf O O Hf Hf O O O O Hf O O Hf O O Hf Hf O Hf Hf O Hf Hf O O O Hf O O O O Hf O Hf O O Hf Hf O O O O O O O Sr O Dy O Dy O Sr Sr O Sr O Dy O Dy O O O", "tags": "100010010110110111110011000011111010011100101100100110011100101100100111222212212121221211222221122221211212112212211212111111212112211222111111111111111111111111", "positions_angstrom": [[0.865, 3.871, 10.34], [0.858, 0.258, 6.495], [0.683, 7.931, 6.147], [0.767, 7.976, 7.777], [9.06, 7.919, 11.316], [5.648, 7.048, 6.402], [1.409, 3.101, 6.56], [4.36, 6.055, 12.369], [6.904, 7.275, 5.349], [3.44, 1.097, 11.781], [9.841, 0.275, 11.835], [8.52, 2.298, 8.022], [3.436, 1.774, 13.219], [6.439, 10.705, 14.166], [2.857, 6.079, 7.867], [2.587, 10.211, 11.966], [2.534, 6.181, 12.49], [7.504, 1.427, 14.143], [9.96, 9.524, 9.57], [2.038, 8.76, 9.917], [10.346, 3.455, 6.302], [1.143, 9.414, 5.613], [1.14, 5.175, 12.623], [9.112, 9.548, 10.946], [4.306, 6.373, 5.746], [8.108, 4.556, 6.801], [7.948, 8.412, 7.434], [8.141, 2.042, 5.549], [7.739, 1.777, 12.542], [7.66, 2.585, 9.335], [7.064, 2.848, 14.71], [2.469, 6.114, 10.704], [5.128, 6.856, 11.145], [8.178, 8.204, 5.813], [6.215, 0.168, 10.443], [1.36, 10.481, 8.018], [1.685, 6.778, 5.619], [2.664, 1.876, 10.551], [6.011, 9.503, 9.32], [4.378, 8.324, 11.287], [8.206, 0.493, 6.103], [6.148, 6.028, 7.55], [9.16, 1.835, 11.867], [6.993, 0.261, 7.198], [2.016, 7.77, 12.434], [2.771, 8.734, 11.363], [1.627, 2.932, 8.147], [8.802, 3.104, 6.626], [7.581, 10.031, 11.071], [5.395, 8.51, 7.131], [6.852, 3.969, 9.052], [8.851, 2.486, 10.419], [4.803, 6.295, 9.68], [9.749, 0.4, 6.617], [2.838, 5.842, 6.273], [2.148, 3.123, 9.658], [8.313, 6.509, 10.786], [6.761, 6.731, 11.333], [6.639, 9.308, 7.866], [1.596, 1.596, 5.927], [0.113, 4.338, 11.681], [2.412, 4.269, 5.987], [4.928, 0.531, 11.326], [6.528, 1.527, 9.66], [9.667, 7.594, 5.624], [8.064, 9.692, 5.108], [3.326, 5.682, 9.394], [0.899, 9.18, 8.868], [7.376, 5.182, 8.118], [8.253, 6.125, 9.196], [9.265, 5.342, 11.509], [3.442, 4.074, 9.493], [4.716, 6.988, 21.433], [4.386, 8.737, 23.244], [3.237, 10.488, 22.818], [7.194, 5.238, 23.198], [8.613, 5.211, 19.2], [9.639, 8.741, 23.241], [7.237, 10.491, 21.239], [0.822, 1.738, 19.567], [0.573, 1.738, 21.712], [3.695, 10.431, 17.501], [5.83, 5.237, 21.72], [8.868, 7.084, 17.539], [3.24, 3.488, 22.816], [1.942, 5.243, 23.194], [3.594, 3.605, 17.575], [7.243, 6.982, 21.237], [7.328, 6.486, 14.547], [7.491, 10.475, 19.13], [4.713, 3.488, 21.425], [4.712, 10.491, 21.434], [9.964, 6.992, 21.428], [1.941, 1.738, 23.184], [9.638, 5.243, 23.245], [2.267, 10.477, 19.05], [3.536, 7.026, 17.354], [8.493, 6.988, 22.821], [5.828, 1.74, 21.723], [9.636, 1.734, 23.24], [8.491, 3.489, 22.826], [8.907, 10.462, 17.533], [1.988, 3.492, 21.232], [2.201, 3.532, 19.096], [4.845, 5.266, 17.918], [7.243, 3.489, 21.24], [0.843, 3.422, 17.566], [9.964, 3.492, 21.436], [3.316, 1.746, 19.259], [10.057, 1.719, 17.985], [9.957, 10.488, 21.423], [7.197, 8.738, 23.19], [10.062, 5.205, 17.722], [1.988, 10.485, 21.231], [1.992, 6.988, 21.232], [7.491, 3.454, 19.161], [7.532, 6.998, 19.133], [4.382, 1.743, 23.244], [4.878, 8.731, 17.85], [3.24, 6.987, 22.819], [3.38, 5.313, 19.365], [4.798, 1.777, 17.832], [2.24, 6.975, 19.134], [6.14, 6.962, 17.676], [0.847, 5.234, 19.519], [8.643, 8.76, 19.354], [0.578, 5.242, 21.717], [0.842, 8.74, 19.493], [1.944, 8.74, 23.188], [8.794, 3.361, 17.501], [3.374, 8.7, 19.297], [8.491, 10.487, 22.82], [7.194, 1.742, 23.199], [10.097, 8.728, 17.84], [6.101, 8.761, 19.555], [4.384, 5.234, 23.239], [0.577, 8.742, 21.713], [5.826, 8.739, 21.72], [5.178, 8.614, 15.708], [6.112, 1.735, 19.532], [6.103, 5.219, 19.595], [0.906, 10.569, 17.525], [0.926, 6.95, 17.553], [6.214, 10.43, 17.544], [8.652, 1.704, 19.419], [0.594, 10.56, 14.384], [8.89, 0.832, 14.736], [5.251, 6.78, 14.569], [9.675, 5.126, 15.768], [7.439, 4.5, 15.851], [6.179, 3.581, 17.632], [3.373, 3.643, 15.037], [9.606, 6.641, 14.069], [5.148, 5.125, 15.811], [7.649, 9.262, 15.699], [4.564, 1.882, 15.891], [2.046, 7.625, 15.686], [10.386, 8.502, 15.588], [4.379, 10.573, 14.91], [2.773, 6.113, 14.18], [10.205, 2.948, 12.48], [2.565, 9.428, 14.847]]}, "notes_on_the_results": {"known_limit": "Where our DFT code holds a lanthanide's 4f shell in the core, it uses pslibrary's PAW files with an added f projector. That projector was set by agreement with VASP, so a repeat in VASP isn't wholly independent. "}, "run_times": ["melt and quench of 2 cells with the learned potential PET-MAD, 64 runs (162 atoms): 2,756 to 5,917 s each on 4 vCPUs (AMD EPYC, Intel Xeon).", "r²SCAN relaxation in our DFT code, 128 runs (162 atoms): 117 to 657 s each on 16 vCPUs (AMD EPYC, Intel Xeon).", "HSE06 single point in our DFT code, 3 runs (162 atoms): 577 to 1,061 s each on 16 vCPUs (AMD EPYC, Intel Xeon)."]}